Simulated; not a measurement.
{"formula": "Sc3O3N", "space_group": "P2_1/m", "property": "band gap", "method": {"name": "HSE06, without phonons or spin–orbit coupling, but for the values that name the coupling", "program": "dft", "known_error": "In our tests on 150 semiconductors to which it gave 1 to 4 eV, HSE06 missed the measured gap by 0.3 eV on average, and was up to about 1 eV too narrow in ionic ones."}, "notes": ["HSE06's band edges were sought on its k-mesh, at points where the ground state's bands lie at or near their edges, and where its own levels pointed to a narrower gap. So a place that symmetry doesn't fix is usually taken from those bands, and is only rough.", "Coordinates of k are in the reciprocal axes of the conventional cell."], "values": {"band_gap_eV": 2.44, "gap_type": "indirect, but nearly direct", "valence_top_at": "near k = (0.28, 0, −0.06)", "conduction_bottom_at": "zone-boundary point k = (0, 0, 0.5)", "least_direct_gap_eV": 2.47, "least_direct_gap_at": "Γ", "band_gap_with_spin_orbit_eV": 2.43}, "structure": {"cell": {"a": 5.951, "b": 3.143, "c": 8.728, "beta": 100.1}, "sites": [["Sc", "2e", 0.0867, 0.25, 0.359], ["Sc", "2e", 0.233, 0.25, 0.9433], ["Sc", "2e", 0.5894, 0.25, 0.3512], ["O", "2e", 0.015, 0.25, 0.1216], ["O", "2e", 0.5485, 0.25, 0.1191], ["O", "2e", 0.6524, 0.25, 0.6152], ["N", "2e", 0.1589, 0.25, 0.6298]], "relaxed_in": "r²SCAN", "starting_structure": "a calculated one from the Alexandria database"}, "ground_state": {"method": "r²SCAN", "program": "dft", "energy_above_hull_meV_per_atom": 89, "band_gap_eV": 1.6, "magnetic_order": "none"}, "notes_on_the_results": {"notes": ["The gap with spin–orbit coupling is HSE06's, less the 0.01 eV that the coupling takes from the gap in r²SCAN on this structure."]}, "run_times": {"this_property": ["HSE06 single point with band energies (14 atoms, 70 k-points, bands at 4 k-points): 20 s on 16 vCPUs (AMD EPYC).", "r²SCAN+SOC single point with band energies (14 atoms, 60 k-points, with a search for the band edges over many further k-points): 16 s on 16 vCPUs (AMD EPYC).", "Together these used 9.6 vCPU-minutes.", "Of these, the runs added for a study of the band edges with spin–orbit coupling (methods run: r²SCAN+SOC) used 4.3 vCPU-minutes.", "A calculation may also rest on runs that weren't added for it."]}}